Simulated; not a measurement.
{"series": "Loss of Me from MMe3(OEt) as a radical, in the gas", "what_changes": "the central atom, M", "about": "These values are gathered from the members' own records, and the series may have further members that aren't given here. A pair of members is compared in the methods that have both. The methods disagree on it if two put it in opposite orders, each by more than any stated margin, and it's otherwise too close to tell if one is within that margin. Signs are counted likewise. A percentage is null where the mean size is within the margin. Agreement between methods doesn't show that they're right.", "quantities": [{"quantity": "the reaction's enthalpy at 298 K, in kJ/mol", "methods_and_checks": ["Single points, in Gaussian bases, on PBE0-D3(BJ) structures, with shared vibrational and spin–orbit terms. CCSD(T) is in a triple-zeta basis, with MP2's correction to quadruple zeta. A member may never have been made. The check that follows covers only the members that are marked as within it. On 36 measured main-group bond enthalpies (nearly all to H, halogens or alkyls, and none of them to Ga or In), ωB97M-V is off by a mean of 10 kJ/mol (3.1%), and passes the marks that were set beforehand."], "members": [{"member": "SiMe3(OEt)", "note": "It's within the check.", "ωB97M-V": 399.2, "PBE0-D3(BJ)": 376.0, "r²SCAN-D4": 359.8, "ωB97M(2)": 396.3, "CCSD(T)": 388.5}, {"member": "GeMe3(OEt)", "note": "It's within the check.", "ωB97M-V": 334.6, "PBE0-D3(BJ)": 325.5, "r²SCAN-D4": 307.0, "ωB97M(2)": 341.2, "CCSD(T)": 338.7}, {"member": "SnMe3(OEt)", "note": "It's within the check.", "ωB97M-V": 288.8, "PBE0-D3(BJ)": 278.1, "r²SCAN-D4": 257.3, "ωB97M(2)": 293.5, "CCSD(T)": 290.0}], "agreement": {"margin": 4.0, "all methods": {"on_each_member's_sign": {"agree": 3, "disagree": 0}, "on_each_pair's_order": {"agree": 3, "disagree": 0}}, "PBE0-D3(BJ) against ωB97M-V": {"on_each_member's_sign": {"agree": 3, "disagree": 0}, "on_each_pair's_order": {"agree": 3, "disagree": 0}, "mean_difference": -14.3, "mean_absolute_difference_as_percent_of_the_mean_size": 4.2, "mean_absolute_difference_in_changes_between_members_as_percent_of_their_mean_size": 12.8}, "r²SCAN-D4 against ωB97M-V": {"on_each_member's_sign": {"agree": 3, "disagree": 0}, "on_each_pair's_order": {"agree": 3, "disagree": 0}, "mean_difference": -32.8, "mean_absolute_difference_as_percent_of_the_mean_size": 9.6, "mean_absolute_difference_in_changes_between_members_as_percent_of_their_mean_size": 10.7}, "ωB97M(2) against ωB97M-V": {"on_each_member's_sign": {"agree": 3, "disagree": 0}, "on_each_pair's_order": {"agree": 3, "disagree": 0}, "mean_difference": 2.8, "mean_absolute_difference_as_percent_of_the_mean_size": 1.4, "mean_absolute_difference_in_changes_between_members_as_percent_of_their_mean_size": 8.6}, "CCSD(T) against ωB97M-V": {"on_each_member's_sign": {"agree": 3, "disagree": 0}, "on_each_pair's_order": {"agree": 3, "disagree": 0}, "mean_difference": -1.8, "mean_absolute_difference_as_percent_of_the_mean_size": 1.6, "mean_absolute_difference_in_changes_between_members_as_percent_of_their_mean_size": 13.4}}}, {"quantity": "the length of the bond that breaks, in Å", "methods_and_checks": ["Relaxed in PBE0-D3(BJ), in the DFT code. On 33 measured gas-phase bond lengths, PBE0-D3(BJ) is off by a mean of 0.009 Å (0.5%), and passes the marks that were set beforehand."], "members": [{"member": "SiMe3(OEt)", "PBE0-D3(BJ)": 1.87}, {"member": "GeMe3(OEt)", "PBE0-D3(BJ)": 1.946}, {"member": "SnMe3(OEt)", "PBE0-D3(BJ)": 2.142}]}]}